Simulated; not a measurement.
{"subject": "A step of wet etching: the Si–H bond of SiH(CH₃)₂–H, attacked in water by OH⁻, with 3 further water molecules", "context": "The cluster is a free molecule that stands for one site of hydrogen-rich SiC or SiCO, with no lattice to hold it. The etchant is met in TMAH, KOH and ammonia baths. Clusters and etchants are crossed systematically, so this needn't be a workable etch, and one step's rate isn't a film's etch rate.", "cluster_smiles": "C[SiH:1](C)[H:2]", "etchant_smiles": "[OH-:3]", "numbered_atoms": "1 is the centre, 2 leaves it, and 3 or an atom like it attacks. Protons on N, O, S and halogens are free to move, so the names are of the starting forms.", "total_charge": -1, "method": {"search": "A learned potential (OrbMol-v2), with a correction for the solvent that we fitted to DFT, searched at random for the complexes, intermediates and saddles, with protons passing directly or by way of the other molecules. It kept only paths on which the named etchant breaks the named bond, though a water may bind the centre too, and which leave the cluster's other bonds whole. So an attack by another of the molecules, on another bond or on a capping group may be faster. Most of that search ran on a quicker network that we taught to copy the potential, which then refined the lowest. All structures are closed shells, so no path by way of radicals, or of the solid's own electrons and holes, was searched.", "structures_and_vibrations": "B3LYP-D4 in PySCF, in a C-PCM continuum of water with SMD's radii (but at least 2 Å for metals), then converged the lowest candidates, followed each saddle downhill to both its ends by relaxations in short steps, and gave the vibrations, by differences of its forces. Its basis is def2-SVP on H to F, and def2-TZVP on heavier atoms without the main groups' f functions, with diffuse functions on N, chalcogens and halogens. Every structure, vibration and energy here is from DFT or beyond. ", "energies": "Final energies are single points by PySCF, in the def2-TZVPD basis with density fitting, in SMD's continuum of water at 25 °C, with SMD18's radii for Br and I and at least 2 Å for each metal. Elements past Kr have def2's scalar-relativistic core potentials, and there is no other relativity, no spin–orbit coupling and no counterpoise correction. The second continuum is C-PCM, with 1.2 times the van der Waals radii (1.32 Å for H, and at least 2.4 Å for metals) and no surface tensions. The values in a vacuum are on the same structures. There most ions with two or more negative charges don't bind their last electrons, which only the basis holds in. CCSD(T) is a composite estimate of its basis limit in a vacuum, with ωB97M-V's solvation energy added: Hartree–Fock in quadruple zeta, MP2's correlation extrapolated from triple and quadruple zeta (both by PySCF), and Psi4's DLPNO-CCSD(T) less its local MP2 in triple zeta, with its normal cut-offs, but for a tight one on pairs and looser ones on triples. The bases are jun-cc-pV(n+d)Z for H, B to F and Al to Cl, cc-pwCVnZ for the d block, and aug-cc-pwCVnZ less its highest diffuse shell for the heavier p block, with core potentials from Cu on. The d block's outer cores and the heavier p block's d shells are correlated, and other cores are frozen. On 14 small reactions of ours, the local approximation was 0.014 eV (0.6% of their mean size) from canonical CCSD(T) on average, and at most 0.04 eV (3%), and bound every complex a little too weakly.", "charges_and_bond_orders": "Charges, Wiberg's bond orders (both in intrinsic atomic orbitals) and frontier levels are ωB97M-V's in SMD. Atoms are numbered by their lines in that point's own structure, and angles are in degrees.", "free_energies": "A free energy adds to each method's energy the zero-point and thermal terms of a rigid rotor and harmonic oscillator, with Grimme's free-rotor entropy for soft modes, at 1 mol/L. Each state is the lowest arrangement that was found for it, with no symmetry number or entropy of conformers, so values are for one bond. Changes of conformer and of hydrogen bonds, the moves of protons away from an intermediate's centre or within the reactants' and products' complexes, and a metal's uptake of water are all taken to be fast.", "barriers_and_rates": "The barrier is the largest rise in free energy along the path, from the separate reactants, their complex, or any intermediate that is reached before that rise's top. B3LYP-D4, with estimated thermal terms, judges which minima off the path are so reached. But where such a minimum seemed deep enough to raise the barrier, and its way in lay within about 30 kJ/mol of that top, ωB97M-V at 25 °C settles it for all methods. Every method's barrier is along the path that is lowest by ωB97M-V, which needn't be its own lowest. Rates are Eyring's, with no tunnelling or recrossing. The continuum is that of pure water at 25 °C at every temperature, which is a rough stand-in for a hot or concentrated bath, and its own entropy is counted in the energy. Bringing molecules together costs a gas's entropy here, so a barrier from the separate reactants probably grows too fast with temperature, by roughly 15 kJ/mol in 100 K, and these rates give no reliable activation energy."}, "known_errors": "These calculations missed their check against measurements, in every method. On 31 measured rates of molecules in water, ωB97M-V's barriers are 13 kJ/mol (17%) off on average, which is over a hundredfold in rate. It orders 49 of 53 clearly different pairs of molecules' rates rightly, but its differences are about as far off as the measured ones are large. Against 19 etch rates of Si, Ge and their compounds, each taken as one site's barrier, it's 27 kJ/mol (30%) off, and orders only 16 of 21 clear pairs rightly, so it doesn't predict selectivities. Its 22 activation energies are 30 kJ/mol (51%) too low on average. No molecule tested an oxidation, fluoride's attack on Si, or any bond of Si or Ge but Si–O, and nothing tested HfO₂, ZrO₂, a low-k film or any III–V compound but AlN. For Si–Si and Si–H bonds, ωB97M-V's barriers are 4 kJ/mol (5%) off on average against five etch rates of silicon, in baths with no oxidant. Water's own path also runs in such a bath, so a barrier above water's doesn't mean that this etchant slows the step. In our own tests, three new searches in place of the one, with an earlier and less thorough way of following them up, moved 102 barriers by 4 kJ/mol (6%) on average, 13 of them by over 10, and by at most 26. Converging and vibrating the structures again in a triple-zeta basis on every atom moved 21 smaller cases' barriers by 1.2 kJ/mol (1.4%) on average, and by at most 4. The forces leave out the grid's response. Adding it, on a finer grid, moved 34 structures' free energies by 0.3 kJ/mol on average (0.4% of a typical barrier), and by at most 3.", "separate_reactants": {"about": "The zero of every level is the cluster alone at 1 mol/L, and the etchant together with its waters at 1 mol/L, each in the continuum.", "cluster": {"centre": "Si2", "centre's_charge": 1.04, "centre's_neighbours": [{"atoms": "Si2–H7", "group": "H, which leaves", "length_ang": 1.493, "bond_order": 0.93, "charge": -0.18}, {"atoms": "Si2–C1", "group": "CH₃", "length_ang": 1.872, "bond_order": 0.89, "charge": -0.89, "angle_from_the_leaving_atom": 110}, {"atoms": "Si2–C3", "group": "CH₃", "length_ang": 1.872, "bond_order": 0.89, "charge": -0.89, "angle_from_the_leaving_atom": 110}, {"atoms": "Si2–H8", "group": "H", "length_ang": 1.493, "bond_order": 0.93, "charge": -0.18, "angle_from_the_leaving_atom": 107}], "highest_filled_eV": -10.871, "lowest_empty_eV": 1.347}, "etchant_with_its_waters": {"molecules": "OH⁻ + 3 H₂O", "highest_filled_eV": -9.85}}, "mechanism": "associative: the centre takes a new group, and the bond breaks afterwards", "lowest_path_found": [{"point": "the reactants' complex", "molecules": "SiC₂H₈ + OH⁻ + 3 H₂O", "free_energy_at_25_C_kJ_per_mol": {"ωB97M-V": 28.0, "PBE0-D3(BJ)": 27.6, "r²SCAN-D4": 26.8, "LC-ωPBE-D3(BJ)": 28.9, "CCSD(T)": 29.2, "ωB97M-V in C-PCM": 37.4}, "energy_without_thermal_terms_by_ωB97M-V_kJ_per_mol": -19.0, "centre": "Si2", "centre's_charge": 1.02, "centre's_neighbours": [{"atoms": "Si2–H4", "group": "H, which leaves", "length_ang": 1.493, "bond_order": 0.93, "charge": -0.18}, {"atoms": "Si2–C1", "group": "CH₃", "length_ang": 1.871, "bond_order": 0.89, "charge": -0.89, "angle_from_the_leaving_atom": 109}, {"atoms": "Si2–C3", "group": "CH₃", "length_ang": 1.871, "bond_order": 0.89, "charge": -0.89, "angle_from_the_leaving_atom": 109}, {"atoms": "Si2–H12", "group": "H", "length_ang": 1.492, "bond_order": 0.92, "charge": -0.18, "angle_from_the_leaving_atom": 106}], "imaginary_modes_counted_as_real_per_cm": ["17i"]}, {"point": "saddle 1", "what": "Between the two ends of its descents, Si2–O5 forms.", "unstable_mode_per_cm": "121i", "that_mode_mostly_changes": ["Si2–O5"], "free_energy_at_25_C_kJ_per_mol": {"ωB97M-V": 70.7, "PBE0-D3(BJ)": 75.5, "r²SCAN-D4": 70.0, "LC-ωPBE-D3(BJ)": 79.2, "CCSD(T)": 74.9, "ωB97M-V in C-PCM": 65.9}, "energy_without_thermal_terms_by_ωB97M-V_kJ_per_mol": 8.8, "centre": "Si2", "centre's_charge": 1.04, "centre's_neighbours": [{"atoms": "Si2–H4", "group": "H, which leaves", "length_ang": 1.493, "bond_order": 0.91, "charge": -0.2}, {"atoms": "Si2–C1", "group": "CH₃", "length_ang": 1.89, "bond_order": 0.85, "charge": -0.88, "angle_from_the_leaving_atom": 118}, {"atoms": "Si2–C3", "group": "CH₃", "length_ang": 1.886, "bond_order": 0.86, "charge": -0.87, "angle_from_the_leaving_atom": 119}, {"atoms": "Si2–O5", "group": "OH", "length_ang": 2.258, "bond_order": 0.21, "charge": -0.9, "hydrogen_bonds_accepted": 2, "angle_from_the_leaving_atom": 79}, {"atoms": "Si2–H12", "group": "H", "length_ang": 1.55, "bond_order": 0.81, "charge": -0.29, "angle_from_the_leaving_atom": 95}]}, {"point": "intermediate 1", "what": "an adduct", "molecules": "SiC₂H₉O⁻ + 3 H₂O", "free_energy_at_25_C_kJ_per_mol": {"ωB97M-V": 65.7, "PBE0-D3(BJ)": 71.0, "r²SCAN-D4": 65.6, "LC-ωPBE-D3(BJ)": 74.8, "CCSD(T)": 68.1, "ωB97M-V in C-PCM": 58.4}, "energy_without_thermal_terms_by_ωB97M-V_kJ_per_mol": 0.8, "centre": "Si2", "centre's_charge": 1.06, "centre's_neighbours": [{"atoms": "Si2–H4", "group": "H, which leaves", "length_ang": 1.584, "bond_order": 0.76, "charge": -0.33}, {"atoms": "Si2–C1", "group": "CH₃", "length_ang": 1.897, "bond_order": 0.84, "charge": -0.88, "angle_from_the_leaving_atom": 93}, {"atoms": "Si2–C3", "group": "CH₃", "length_ang": 1.895, "bond_order": 0.84, "charge": -0.88, "angle_from_the_leaving_atom": 93}, {"atoms": "Si2–O8", "group": "OH", "length_ang": 2.021, "bond_order": 0.31, "charge": -0.88, "hydrogen_bonds_accepted": 2, "angle_from_the_leaving_atom": 175}, {"atoms": "Si2–H12", "group": "H", "length_ang": 1.504, "bond_order": 0.89, "charge": -0.22, "angle_from_the_leaving_atom": 91}]}, {"point": "saddle 2", "what": "Between the two ends of its descents, Si2–H4 breaks.", "unstable_mode_per_cm": "206i", "that_mode_mostly_changes": ["Si2–H4"], "free_energy_at_25_C_kJ_per_mol": {"ωB97M-V": 75.6, "PBE0-D3(BJ)": 77.0, "r²SCAN-D4": 72.4, "LC-ωPBE-D3(BJ)": 83.2, "CCSD(T)": 83.6, "ωB97M-V in C-PCM": 76.6}, "energy_without_thermal_terms_by_ωB97M-V_kJ_per_mol": 19.3, "centre": "Si2", "centre's_charge": 1.31, "centre's_neighbours": [{"atoms": "Si2–H4", "group": "H, which leaves", "length_ang": 2.25, "bond_order": 0.22, "charge": -0.47}, {"atoms": "Si2–C1", "group": "CH₃", "length_ang": 1.883, "bond_order": 0.83, "charge": -0.89, "angle_from_the_leaving_atom": 82}, {"atoms": "Si2–C3", "group": "CH₃", "length_ang": 1.878, "bond_order": 0.85, "charge": -0.89, "angle_from_the_leaving_atom": 81}, {"atoms": "Si2–O5", "group": "OH", "length_ang": 1.734, "bond_order": 0.62, "charge": -0.96, "hydrogen_bonds_accepted": 0, "angle_from_the_leaving_atom": 175}, {"atoms": "Si2–H12", "group": "H", "length_ang": 1.488, "bond_order": 0.88, "charge": -0.22, "angle_from_the_leaving_atom": 76}]}, {"point": "intermediate 2", "what": "an intermediate with the bond broken and a new group on the centre", "molecules": "SiC₂H₈O + H⁻ + 3 H₂O", "free_energy_at_25_C_kJ_per_mol": {"ωB97M-V": 37.2, "PBE0-D3(BJ)": 36.9, "r²SCAN-D4": 29.1, "LC-ωPBE-D3(BJ)": 44.9, "CCSD(T)": 45.0, "ωB97M-V in C-PCM": 30.0}, "energy_without_thermal_terms_by_ωB97M-V_kJ_per_mol": -14.9, "centre": "Si2", "centre's_charge": 1.41, "centre's_neighbours": [{"atoms": "Si2–H4", "group": "H, which leaves", "length_ang": 3.469, "bond_order": 0, "charge": -0.59}, {"atoms": "Si2–C1", "group": "CH₃", "length_ang": 1.867, "bond_order": 0.82, "charge": -0.92, "angle_from_the_leaving_atom": 87}, {"atoms": "Si2–C3", "group": "CH₃", "length_ang": 1.863, "bond_order": 0.85, "charge": -0.91, "angle_from_the_leaving_atom": 144}, {"atoms": "Si2–O5", "group": "OH", "length_ang": 1.661, "bond_order": 0.76, "charge": -0.93, "hydrogen_bonds_accepted": 1, "angle_from_the_leaving_atom": 37}, {"atoms": "Si2–H12", "group": "H", "length_ang": 1.496, "bond_order": 0.87, "charge": -0.22, "angle_from_the_leaving_atom": 93}]}, {"point": "saddle 3", "what": "Between the two ends of its descents, H22 moves from O5 to H4.", "unstable_mode_per_cm": "870i", "that_mode_mostly_changes": ["H4–H22", "O5–H22"], "free_energy_at_25_C_kJ_per_mol": {"ωB97M-V": 35.4, "PBE0-D3(BJ)": 34.1, "r²SCAN-D4": 22.9, "LC-ωPBE-D3(BJ)": 43.1, "CCSD(T)": 43.0, "ωB97M-V in C-PCM": 28.4}, "energy_without_thermal_terms_by_ωB97M-V_kJ_per_mol": -10.5, "note": "By ωB97M-V, with the thermal terms, it lies under a neighbouring minimum, and so is no barrier from that side.", "centre": "Si2", "centre's_charge": 1.4, "centre's_neighbours": [{"atoms": "Si2–H4", "group": "H, which leaves", "length_ang": 3.403, "bond_order": 0, "charge": -0.51}, {"atoms": "Si2–C1", "group": "CH₃", "length_ang": 1.869, "bond_order": 0.82, "charge": -0.92, "angle_from_the_leaving_atom": 81}, {"atoms": "Si2–C3", "group": "CH₃", "length_ang": 1.867, "bond_order": 0.84, "charge": -0.91, "angle_from_the_leaving_atom": 139}, {"atoms": "Si2–O5", "group": "OH", "length_ang": 1.651, "bond_order": 0.8, "charge": -0.96, "hydrogen_bonds_accepted": 1, "angle_from_the_leaving_atom": 35}, {"atoms": "Si2–H12", "group": "H", "length_ang": 1.499, "bond_order": 0.86, "charge": -0.23, "angle_from_the_leaving_atom": 104}], "other_changing_bonds": [{"atoms": "H4–H22", "length_ang": 1.132, "bond_order": 0.4}, {"atoms": "O5–H22", "length_ang": 1.137, "bond_order": 0.49}]}, {"point": "the products' complex", "molecules": "SiC₂H₇O⁻ + H₂ + 3 H₂O", "free_energy_at_25_C_kJ_per_mol": {"ωB97M-V": -68.2, "PBE0-D3(BJ)": -58.8, "r²SCAN-D4": -71.9, "LC-ωPBE-D3(BJ)": -62.2, "CCSD(T)": -71.1, "ωB97M-V in C-PCM": -68.3}, "energy_without_thermal_terms_by_ωB97M-V_kJ_per_mol": -99.8, "centre": "Si2", "centre's_charge": 1.4, "centre's_neighbours": [{"atoms": "Si2–H4", "group": "H₂, which leaves", "length_ang": 4.053, "bond_order": 0, "charge": 0.01}, {"atoms": "Si2–C1", "group": "CH₃", "length_ang": 1.878, "bond_order": 0.81, "charge": -0.92}, {"atoms": "Si2–C3", "group": "CH₃", "length_ang": 1.877, "bond_order": 0.8, "charge": -0.92}, {"atoms": "Si2–O5", "group": "O", "length_ang": 1.624, "bond_order": 0.89, "charge": -1.03, "hydrogen_bonds_accepted": 3}, {"atoms": "Si2–H12", "group": "H", "length_ang": 1.506, "bond_order": 0.84, "charge": -0.25}]}], "barrier": {"at_25_C_kJ_per_mol": {"ωB97M-V": 75.6, "PBE0-D3(BJ)": 77.0, "r²SCAN-D4": 72.4, "LC-ωPBE-D3(BJ)": 83.2, "CCSD(T)": 83.6, "ωB97M-V in C-PCM": 76.6}, "range_over_the_methods_kJ_per_mol": 11.2, "that_range_as_percent_of_ωB97M-V's_barrier": 15, "by_ωB97M-V_it_runs": "from the separate reactants to saddle 2", "its_parts_by_ωB97M-V_kJ_per_mol": {"energy_in_a_vacuum": -10.0, "the_continuum": 29.3, "zero_point_energy": 5.1, "thermal_enthalpy": -2.2, "minus_T_times_entropy": 53.4}, "the_same_rise_by_the_structures'_B3LYP-D4_kJ_per_mol": 99.5}, "rates": [{"celsius": 25, "barrier_by_ωB97M-V_kJ_per_mol": 75.6, "log10_of_the_rate_per_second_with_1_mol_per_L_of_etchant": {"ωB97M-V": -0.4, "PBE0-D3(BJ)": -0.7, "r²SCAN-D4": 0.1, "LC-ωPBE-D3(BJ)": -1.8, "CCSD(T)": -1.8, "ωB97M-V in C-PCM": -0.6}, "log10_of_the_dilute_rate_constant_from_the_separate_reactants_by_ωB97M-V_L_per_mol_s": -0.4}, {"celsius": 80, "barrier_by_ωB97M-V_kJ_per_mol": 85.3, "log10_of_the_rate_per_second_with_1_mol_per_L_of_etchant": {"ωB97M-V": 0.2, "PBE0-D3(BJ)": 0.0, "r²SCAN-D4": 0.7, "LC-ωPBE-D3(BJ)": -0.9, "CCSD(T)": -0.9, "ωB97M-V in C-PCM": 0.1}}], "net_reaction": {"about": "That bond's reaction with the neutral reagent, between separate molecules in the continuum with no explicit water, each at 1 mol/L but for water, which is pure. Against eight measured equilibria, ωB97M-V's net reactions are 28 kJ/mol (109%) too favourable for the four in which HF replaces a borate's OH, and 6 (47%) off on average for the rest.", "smiles": "C[SiH2]C + O >> C[SiH](C)O + [H][H]", "free_energy_at_25_C_kJ_per_mol": {"ωB97M-V": -73.4, "PBE0-D3(BJ)": -65.4, "r²SCAN-D4": -77.6, "LC-ωPBE-D3(BJ)": -68.9, "CCSD(T)": -71.5, "ωB97M-V in C-PCM": -80.2}, "energy_without_thermal_terms_by_ωB97M-V_kJ_per_mol": -60.0}, "other_saddles_or_held_points": {"about": "These are the structures' own B3LYP-D4 energies, with no thermal terms, above the reactants' complex. None is on the paths above.", "list": [{"between": ["the products' complex", "intermediate 1"], "is_a_saddle": true, "energy_kJ_per_mol": 71.9, "changing_bonds_ang": ["Si–H 2.09"]}, {"between": ["the reactants' complex", "intermediate 2"], "is_a_saddle": true, "energy_kJ_per_mol": 78.0, "changing_bonds_ang": ["Si–H 2.56"]}]}, "starts_in_the_search": 8287, "series": ["Si–H, with H or CH₃ on the centre, in which what changes is the number of CH₃ groups on the centre", "SiH(CH₃)₂–H with each etchant"], "structures_ang": {"the separate cluster": ["C -1.147 -0.919 -0.594", "Si -0.358 0.607 0.149", "C 1.472 0.369 0.459", "H -1.038 -1.781 0.085", "H -2.223 -0.763 -0.779", "H -0.668 -1.176 -1.553", "H -0.563 1.769 -0.764", "H -1.041 0.948 1.431", "H 1.641 -0.469 1.155", "H 1.925 1.274 0.895", "H 1.999 0.141 -0.483"], "the reactants' complex": ["C -2.215 0.027 -0.510", "Si -1.197 -1.497 -0.130", "C -0.411 -1.409 1.564", "H -2.066 -2.708 -0.212", "O 2.904 -0.708 0.177", "O 0.634 0.942 -2.741", "O 1.691 1.526 -0.426", "O 0.108 2.365 1.477", "H -2.688 -0.048 -1.502", "H -3.009 0.159 0.243", "H -1.579 0.927 -0.501", "H -0.142 -1.665 -1.171", "H -1.186 -1.342 2.346", "H 0.232 -0.518 1.645", "H 0.206 -2.300 1.766", "H 2.431 0.167 -0.041", "H 2.388 -1.093 0.900", "H 0.415 0.001 -2.672", "H 1.047 1.174 -1.839", "H 2.370 2.202 -0.562", "H -0.651 1.765 1.459", "H 0.718 2.033 0.732"], "saddle 1": ["C -0.726 1.335 2.364", "Si -1.567 0.218 1.093", "C -1.447 0.699 -0.727", "H -1.808 -1.211 1.457", "O 0.488 -0.668 0.790", "O 0.473 -2.163 -1.282", "O 2.087 -0.524 -2.738", "O 2.358 0.884 -0.225", "H -1.405 2.118 2.739", "H 0.161 1.821 1.927", "H -0.378 0.746 3.229", "H -3.037 0.659 1.311", "H -1.949 1.668 -0.886", "H -0.414 0.775 -1.092", "H -1.976 -0.045 -1.347", "H 0.719 -1.164 1.588", "H -0.435 -2.162 -1.620", "H 0.445 -1.592 -0.418", "H 1.494 -1.167 -2.266", "H 2.862 -1.043 -2.998", "H 1.660 0.310 0.227", "H 2.395 0.506 -1.126"], "intermediate 1": ["C 1.172 2.316 -0.662", "Si -0.413 1.334 -1.014", "C -1.563 0.862 0.416", "H -1.241 2.641 -1.352", "O 1.492 -0.670 1.713", "O -0.370 -2.752 2.059", "O -1.133 -2.437 -0.631", "O 0.541 -0.422 -0.714", "H 0.974 3.039 0.148", "H 1.445 2.909 -1.553", "H 2.043 1.708 -0.374", "H -0.625 0.798 -2.404", "H -1.203 0.036 1.047", "H -2.549 0.573 0.011", "H -1.730 1.745 1.055", "H 2.407 -0.979 1.649", "H 0.322 -2.053 2.048", "H -0.704 -2.741 1.133", "H -0.477 -1.671 -0.728", "H -0.795 -3.136 -1.211", "H 1.183 -0.554 0.754", "H 1.223 -0.544 -1.390"], "saddle 2": ["C 0.425 -1.507 -0.275", "Si 0.128 -0.219 -1.617", "C -1.625 0.379 -1.922", "H -0.114 1.140 0.160", "O 0.334 -1.131 -3.077", "O -1.585 0.398 1.938", "O 0.681 0.383 3.607", "O 1.945 1.534 1.372", "H -0.524 -1.772 0.219", "H 1.113 -1.145 0.503", "H 0.846 -2.429 -0.711", "H 1.224 0.777 -1.765", "H -2.277 0.152 -1.065", "H -1.649 1.470 -2.074", "H -2.049 -0.102 -2.820", "H 1.198 -1.562 -3.160", "H -0.985 0.706 1.168", "H -1.857 -0.498 1.684", "H 1.258 0.772 2.913", "H -0.183 0.314 3.141", "H 1.090 1.373 0.832", "H 2.609 0.967 0.950"], "intermediate 2": ["C 1.528 -1.177 0.123", "Si -0.133 -1.341 0.959", "C -1.245 -2.521 0.040", "H 0.241 1.973 1.913", "O -0.917 0.122 1.038", "O 1.798 2.461 0.061", "O 0.347 1.933 -2.272", "O -2.097 0.998 -1.231", "H 1.411 -0.780 -0.899", "H 2.024 -2.160 0.056", "H 2.191 -0.496 0.681", "H 0.085 -1.851 2.348", "H -2.227 -2.611 0.532", "H -1.409 -2.174 -0.994", "H -0.790 -3.524 -0.005", "H -0.389 0.946 1.439", "H 1.167 2.258 0.830", "H 2.492 1.789 0.143", "H 0.864 2.114 -1.453", "H -0.527 1.627 -1.945", "H -1.718 0.691 -0.365", "H -2.695 1.724 -1.000"], "saddle 3": ["C 1.900 0.369 0.835", "Si 1.206 0.870 -0.827", "C 1.525 -0.452 -2.106", "H -1.314 1.973 1.176", "O -0.417 1.160 -0.743", "O -1.995 -0.877 -1.469", "O -1.243 -2.205 0.899", "O -1.219 -0.023 2.655", "H 1.714 1.143 1.598", "H 1.439 -0.570 1.182", "H 2.990 0.211 0.765", "H 1.912 2.120 -1.261", "H 2.609 -0.622 -2.225", "H 1.061 -1.406 -1.804", "H 1.114 -0.167 -3.089", "H -1.444 -0.079 -1.233", "H -2.913 -0.574 -1.418", "H -1.268 0.793 2.066", "H -1.238 -1.452 1.533", "H -1.540 -1.800 0.054", "H -2.027 0.017 3.190", "H -0.852 1.575 0.222"], "the products' complex": ["C 1.226 -1.551 1.798", "Si 0.301 -0.099 1.048", "C 1.442 1.391 1.001", "H -1.928 3.026 -0.251", "O -0.300 -0.457 -0.417", "O -2.896 -0.466 -0.792", "O 0.281 -2.799 -1.461", "O 0.303 1.073 -2.464", "H 1.592 -1.306 2.810", "H 0.579 -2.441 1.876", "H 2.098 -1.820 1.178", "H -0.819 0.241 1.996", "H 1.817 1.632 2.010", "H 0.923 2.282 0.609", "H 2.313 1.195 0.353", "H 0.077 0.504 -1.662", "H -3.164 0.463 -0.760", "H -1.900 -0.448 -0.629", "H -0.128 -2.789 -2.338", "H 0.056 -1.900 -1.063", "H -1.730 2.352 -0.544", "H -0.143 1.916 -2.296"]}, "run_times": ["search by a learned potential (OrbMol-v2) plus a model of solvation, 4 runs (11 to 22 atoms): 17 to 1,656 s each on 16 vCPUs (AMD EPYC).", "convergence of saddles, with the descents to their ends, by B3LYP-D4 in C-PCM water, in PySCF, 6 runs (22 atoms): 519 to 1,441 s each on 4 vCPUs (AMD EPYC, Intel Xeon).", "relaxation of the lowest candidates by B3LYP-D4 in C-PCM water, in PySCF, 9 runs (2 to 22 atoms): 12 to 557 s each on 4 vCPUs (AMD EPYC, Intel Xeon).", "vibrations by B3LYP-D4 in C-PCM water, in PySCF, 7 runs (22 atoms): 258 to 354 s each on 16 vCPUs (AMD EPYC, Intel Xeon).", "def2-TZVPD single points in PySCF, in four functionals in SMD water, and in ωB97M-V also in C-PCM and a vacuum, 16 runs (2 to 22 atoms): 5 to 464 s each on 4 vCPUs (AMD EPYC, Intel Xeon).", "vibrations by B3LYP-D4 in C-PCM water, in PySCF, 5 runs (2 to 12 atoms): 4 to 147 s each on 4 vCPUs (AMD EPYC).", "search by a learned potential (OrbMol-v2) plus a model of solvation, 2 runs (2 to 3 atoms): 10 to 13 s each on 4 vCPUs (AMD EPYC)."]}